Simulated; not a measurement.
{"formula": "C5H8Cl3MnNO", "space_group": "P2_1/c", "property": "relaxed structure and formation energy", "method": {"name": "r²SCAN+rVV10", "program": "dft", "known_error": "On molecular and organic crystals with hydrogen in our tests, none with a Hubbard U, it put 14 formation energies 0.1 eV per atom below their measured enthalpies, and made volumes 5% too small, on average. Its competing phases and elements may have used any of our builds. Put on one zero, their energies agreed within 0.13 meV per atom in nine of ten, but about one magnetic run in fifty ended in another state."}, "notes": ["The hull is built from a list of measured and predicted phases of these elements, in the same method. Most of those were relaxed by a learned potential and then loosely by DFT, which in a few left the potential's cell as it was.", "In our tests the cohesive energies of 22 transition metals missed by 0.4 eV per atom on average, and a compound carries its elements' errors in proportion.", "The formation energy leaves out zero-point energy, which matters with so much hydrogen, and in our tests those of compounds rich in N–H bonds lay 0.06 to 0.19 eV per atom below their measured enthalpies.", "An organic compound can lie far above the hull and still keep, since its bonds change only over high barriers.", "The groups are judged by their atoms' distances, and leave out bonds to metals.", "A label such as H1 counts that element's sites, in the structure's order.", "Our list of phases has no other structure of this formula, so none was compared.", "Without a U, the gap in r²SCAN+rVV10 of a compound with moments on an open d shell can be several times too narrow.", "r²SCAN+rVV10 can choose the wrong magnetic order, or give one to a crystal that really has none."], "values": {"formation_energy_eV_per_atom": -0.565, "energy_above_hull_meV_per_atom": 130, "cohesive_energy_eV_per_atom": 4.37, "band_gap_eV": 1.83, "gap_is_direct": true, "least_direct_gap_eV": 1.83, "density_g_per_cm3": 1.88, "volume_Å3_per_atom": 12.06, "magnetic_order": "antiferromagnetic", "kind_of_order_is_decided_in_this_method": true, "net_moment_μB_per_formula_unit": 0.0, "covalent_groups_of_non_metals_per_formula_unit": {"C5H6N": 1, "H2O": 1}, "dimensions_of_bonding": 1, "is_polar": false, "nearest_neighbours_Å": {"H–O": 0.98, "N–H": 1.03, "H–C": 1.08, "H–Cl": 2.18, "Mn–O": 2.21, "Mn–Cl": 2.48}, "neighbours": {"N": "1 H at 1.03 Å and 2 C at 1.34 Å (C–N–C 123°)", "H1, H2, H3, H4 and H6": "1 C at 1.08 Å", "H5": "1 N at 1.03 Å, facing 1 Cl at 2.22 Å (N–H···Cl 148°)", "H7 and H8": "1 O at 0.98 Å, facing 1 Cl at 2.18 to 2.19 Å (O–H···Cl 166 to 174°)", "Mn": "1 O at 2.21 Å and 5 Cl at 2.48 to 2.57 Å [MnOCl₅ octahedron, angles 85 to 95°]", "C1 and C5": "1 H at 1.08 Å, 1 N at 1.34 Å and 1 C at 1.38 Å (N–C–C 119 to 120°)", "C2, C3 and C4": "1 H at 1.08 Å and 2 C at 1.38 to 1.39 Å (C–C–C 119 to 120°)", "O": "2 H at 0.98 Å (106° apart) and 1 Mn at 2.21 Å", "Cl1": "1 H at 2.22 Å (bonded to another atom) and 2 Mn at 2.55 and 2.57 Å (Mn–Cl–Mn 89°)", "Cl2": "2 Mn at 2.50 Å (92° apart)", "Cl3": "2 H at 2.18 and 2.19 Å (bonded to other atoms) and 1 Mn at 2.48 Å"}, "shortest_distances_of_other_pairs_Å": {"Mn–Mn": 3.58}, "lowest_mixture_of_other_formulas": [{"formula": "NH4Cl", "space_group": "P-43m", "share_of_atoms": 0.316, "formation_energy_eV_per_atom": -0.706, "structure_is_from": "the Materials Project"}, {"formula": "MnCl2·H2O", "space_group": "Pnma", "share_of_atoms": 0.316, "formation_energy_eV_per_atom": -1.387}, {"formula": "C", "share_of_atoms": 0.237}, {"formula": "CH4", "space_group": "I-43m", "share_of_atoms": 0.132, "formation_energy_eV_per_atom": -0.258, "structure_is_from": "the Materials Project"}], "energy_above_that_mixture_meV_per_atom": 130}, "measured": ["Measured at 153 K: a = 11.417 Å, b = 7.278 Å, c = 14.494 Å and β = 127.35° (Li et al., ACS Omega, 2019; COD 4514441). The relaxed volume is 4.3% smaller. In the measured cell, the relaxed fractional coordinates put every atom but H within 0.09 Å of its measured place, and every H within 0.32 Å. A measured place of H is often rough, above all where it was found with X-rays, which hardly see H and put it too near the atom that it is bonded to.", "Measured: volume 12.60 Å³/atom (153 K, diffraction)."], "structure": {"cell": {"a": 11.283, "b": 7.145, "c": 14.076, "beta": 126.12}, "sites": [["N", "4e", 0.1485, 0.1325, 0.2549], ["H", "4e", -0.0012, 0.6314, 0.426], ["H", "4e", 0.0896, 0.1333, 0.4593], ["H", "4e", 0.1706, 0.636, 0.2222], ["H", "4e", 0.2165, 0.636, 0.4195], ["H", "4e", 0.233, 0.1303, 0.2464], ["H", "4e", 0.2934, 0.1311, 0.4366], ["H", "4e", 0.4244, 0.0001, 0.8702], ["H", "4e", 0.4835, 0.1955, 0.9306], ["Mn", "4e", 0.4998, 0.6609, 0.7602], ["C", "4e", 0.0113, 0.1325, 0.1553], ["C", "4e", 0.0641, 0.1338, 0.3723], ["C", "4e", 0.0795, 0.6342, 0.2288], ["C", "4e", 0.1064, 0.6338, 0.3389], ["C", "4e", 0.1787, 0.133, 0.3624], ["O", "4e", 0.4262, 0.1332, 0.8539], ["Cl", "4e", 0.3032, 0.0872, 0.1304], ["Cl", "4e", 0.3207, 0.5962, 0.1229], ["Cl", "4e", 0.4274, 0.6968, 0.8946]], "relaxed_in": "r²SCAN+rVV10", "before_relaxation": {"source": "a measured one from the Crystallography Open Database", "space_group": "P2_1/c", "cell": {"a": 11.417, "b": 7.278, "c": 14.494, "beta": 127.35}, "sites": [["N", "4e", 0.1486, 0.125, 0.2556], ["H", "4e", 0.0049, 0.6287, 0.4157], ["H", "4e", 0.0847, 0.1333, 0.4423], ["H", "4e", 0.1587, 0.6415, 0.228], ["H", "4e", 0.2034, 0.6412, 0.4085], ["H", "4e", 0.2289, 0.1124, 0.2644], ["H", "4e", 0.278, 0.12, 0.4295], ["H", "4e", 0.4369, 0.0272, 0.875], ["H", "4e", 0.4767, 0.189, 0.9203], ["Mn", "4e", 0.4998, 0.6664, 0.76], ["C", "4e", 0.0117, 0.13, 0.157], ["C", "4e", 0.0651, 0.132, 0.3686], ["C", "4e", 0.0788, 0.6374, 0.2322], ["C", "4e", 0.1053, 0.6369, 0.3388], ["C", "4e", 0.1789, 0.1249, 0.3612], ["O", "4e", 0.4335, 0.137, 0.8556], ["Cl", "4e", 0.3023, 0.0823, 0.1341], ["Cl", "4e", 0.3185, 0.59, 0.1257], ["Cl", "4e", 0.4344, 0.7015, 0.8953]]}}, "notes_on_the_results": {"notes": ["DFT reaches this structure both by itself and after a learned potential has taken the relaxation's first steps. No distortion of lower symmetry was looked for, except any that an order of spins or orbitals brings, so the crystal may be unstable against one.", "Through its 1 O and 5 Cl, Mn shares edges with 2 Mn. That count leaves out N and C.", "The strongest bonds, judged by their lengths, form chains and separate C₅H₆N groups, and the shortest contact between those is H–Cl at 2.18 Å. That joins two of one kind of part, and not parts of different kinds. Between atoms other than H it is N–O at 3.07 Å.", "The formation energy is relative to N₂ molecules, H₂ molecules, antiferromagnetic δ-Mn (lower in r²SCAN+rVV10 than its usual form), graphite, O₂ molecules and Cl₂ molecules.", "The relaxed crystal is itself among the listed phases, and the Materials Project or the COD lists a sample in its space group.", "The band gap is direct, at Γ."]}, "run_times": {"relaxation_and_ground_state": ["The learned potential PET-OMat, first guess at the structure, which DFT may not use (76 atoms): 21 s on 4 vCPUs (AMD EPYC).", "r²SCAN+rVV10 single point, 18 runs (spin-polarised): from 12 s (76 atoms, 12 k-points, light settings) to 29 s (152 atoms, 6 k-points, light settings) on 16 vCPUs (AMD EPYC), summing to 5.9 min.", "r²SCAN+rVV10 relaxation, 5 runs (76 atoms, spin-polarised): from 43 s (12 k-points, 8 steps) to 1.9 min (50 k-points, 5 steps) on 16 vCPUs (AMD EPYC), summing to 6.0 min.", "r²SCAN+rVV10 single point with band energies, 2 runs (76 atoms, 50 k-points, spin-polarised): 62 s (bands at 8 k-points) and 2.1 min (bands at 76 k-points) on 16 vCPUs (AMD EPYC).", "Together these used 4.0 vCPU-hours."]}}